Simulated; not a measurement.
{"formula": "MgNiFe4O8", "space_group": "C2/m", "property": "effective masses", "method": {"name": "r²SCAN+U without spin–orbit coupling or phonons, as the bare bands' conductivity masses, averaged over each edge's carriers at 300 K", "program": "The DFT code and BoltzTraP2 26.3.1", "known_error": "We have no test on magnets, whose masses depend strongly on the functional and the U."}, "notes": ["A carrier's mass is the harmonic mean over directions.", "The distance to the next band is the least at one k-point, among the states within 0.1 eV of the edge.", "A density-of-states mass is that of one band with both spins which would hold as many carriers.", "The moments are held in their order, which a real crystal may have lost at 300 K. Another order, even of nearly the same energy, can halve or double a heavy mass.", "These masses can depend strongly on the U, and with the same U two codes differed by a quarter in one of our tests. Real carriers in such a crystal may hop as small polarons, which are left out.", "The remaining notes are on the crystal's structure and ground state.", "In our tests on oxides, the gap in r²SCAN with a U missed measured ones by 0.5 eV on average, and was about as often too wide as too narrow.", "r²SCAN+U can choose the wrong magnetic order, or give one to a crystal that really has none."], "values": {"electron_mass_mₑ": 2.5, "electron_masses_by_direction_mₑ": {"along b": 1.1, "along c": 3.6, "normal to the bc plane": 26}, "electron_density_of_states_mass_mₑ": 2.3, "effective_density_of_conduction_states_at_300_K_per_cm3": 8.5e+19, "conduction_bottom_at": "Γ", "distance_to_the_next_conduction_band_of_its_spin_eV": 0.35, "distance_to_the_conduction_bottom_of_the_other_spin_eV": 0.64, "hole_mass_mₑ": 1.5, "hole_masses_by_direction_mₑ": {"at 7° from a": 1.1, "along b": 1.3, "at 7° from the normal to the ab plane": 3.0}, "hole_density_of_states_mass_mₑ": 0.96, "effective_density_of_valence_states_at_300_K_per_cm3": 2.4e+19, "valence_top_at": "Γ", "distance_to_the_next_valence_band_of_its_spin_eV": 0.38, "distance_to_the_valence_top_of_the_other_spin_eV": 0.7}, "structure": {"cell": {"a": 10.187, "b": 5.934, "c": 5.905, "beta": 124.88}, "sites": [["Mg", "2a", 0, 0, 0], ["Ni", "2c", 0, 0, 0.5], ["Fe", "4f", 0.25, 0.25, 0.5], ["Fe", "4i", 0.3799, 0, 0.1308], ["O", "4i", 0.2472, 0, 0.2627], ["O", "4i", 0.2486, 0, 0.7366], ["O", "8j", 0.0107, 0.2413, 0.2612]], "relaxed_in": "r²SCAN+U (U = 2.4 eV on Ni and 2.5 eV on Fe)", "starting_structure": "a calculated one from the Materials Project"}, "ground_state": {"method": "r²SCAN+U", "program": "dft", "energy_above_hull_meV_per_atom": 1, "magnetic_order": "ferrimagnetic"}, "run_times": {"this_property": ["r²SCAN+U single point with band energies, 5 runs (14 atoms, 294 k-points, spin-polarised): from 20 s (bands at 100 k-points) to 33 s (bands at 282 k-points) on 16 vCPUs (AMD EPYC), summing to 2.3 min.", "BoltzTraP2, band interpolation and Boltzmann transport (14 atoms, 5 bands, 609 irreducible k-points): 7 s on 4 vCPUs (AMD EPYC).", "Together these used 38 vCPU-minutes."]}}